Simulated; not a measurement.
{"formula": "Ag5As", "space_group": "Cmmm", "property": "orbital make-up of the electronic states", "method": {"name": "r²SCAN, with Löwdin's projections of the states", "program": "our DFT code", "known_error": "In our tests on 61 crystals, our DFT code and VASP agreed within 0.05 eV on a centre and 1 point on a share nine times in ten, but another choice of orbitals often changes a share by 10 to 60% of itself, and typically moves a centre by 0.1 eV, or by 0.3 for an early metal's d and 0.7 for a metal's p."}, "notes": ["Our DFT code projects the states on free atoms' orbitals, made orthogonal by Löwdin's method, and our own script averages over energy, so counts and shares are approximate.", "A shell's centre is the mean energy of the middle 80% of its filled states, over all its element's atoms, and its marks are the means around their 10% and 90% points. Its count includes its share of the bonds, so a formally empty shell has one too.", "Energies are from the Fermi level, and states are counted down to −12 eV, or −17 for As 4s and As 4p. A shell may have gaps between its marks, so its centre is a mean and needn't be a level. Weight in a distant band can pull a mark far out, and the centre too.", "Densities of states are of both spins, and are converged to about 5%, except beside narrow peaks and in dips. Those at the Fermi level are averaged over about 0.1 eV, so beside a steep edge they take in its tail."], "caution": "Some of these results are doubtful; see the notes after them.", "structure": {"cell": {"a": 4.086, "b": 12.604, "c": 4.088}, "sites": [["Ag", "2a", 0, 0, 0], ["Ag", "4i", 0, 0.3315, 0], ["Ag", "4j", 0, 0.1675, 0.5], ["As", "2c", 0.5, 0, 0.5]], "relaxed_in": "r²SCAN", "starting_structure": "a calculated one from the Alexandria database"}, "values": {"filled_shells": {"Ag 4d": {"electrons_per_atom": 9.9, "centre_eV": -4.68, "lower_mark_eV": -6.0, "upper_mark_eV": -3.4}, "As 4s": {"electrons_per_atom": 1.9, "centre_eV": -10.74, "lower_mark_eV": -11.9, "upper_mark_eV": -3.3}, "As 4p": {"electrons_per_atom": 4.0, "centre_eV": -3.22, "lower_mark_eV": -6.3, "upper_mark_eV": -0.5}}, "states_at_the_fermi_level_per_eV_per_atom": 0.27, "mean_states_per_eV_per_atom_in_ranges_from_the_fermi_level": {"−1.5 to 0 eV": 0.34, "−0.3 to 0 eV": 0.3, "0 to 0.3 eV": 0.24, "0 to 1.5 eV": 0.24}, "shares_at_the_fermi_level_percent": {"As 4p": 40, "Ag 4d": 16, "As 4s": 2, "the rest": 43}, "states_at_the_fermi_level_per_eV_per_atom_of_its_element": {"Ag 4d": 0.05, "As 4s": 0.025, "As 4p": 0.63}}, "ground_state": {"method": "r²SCAN", "program": "our DFT code", "energy_above_hull_meV_per_atom": 62, "magnetic_order": "none"}, "notes_on_the_results": {"notes": ["Within 1.5 eV of the Fermi level the density of states, per eV and atom and averaged over about 0.1 eV, is highest (0.41) at −1.10 eV. Within 1.5 eV of the Fermi level it is lowest (0.20) at +1.30 eV.", "The rest of the states lies in shells that aren't named, such as most elements' outer s, or in no orbital, as between the atoms. At the Fermi level it is so large that the named shells are a poor description. Most metals' empty p shells aren't projected on, so their neighbours' counts and shares take in part of that weight."]}, "run_times": {"this_property": ["Our DFT code, r²SCAN single point with density of states (6 atoms, 9×9×9 k-mesh, 4,624-point k-mesh for the density of states): 29 s on 16 vCPUs (Intel Xeon)."]}}